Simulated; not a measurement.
{"formula": "Y2Ir3Si5", "space_group": "Ibam", "property": "plasma frequency and Fermi velocity", "method": {"name": "r²SCAN", "program": "The DFT code and BoltzTraP2 26.3.1", "known_error": "In our tests on 28 metals, its plasma frequencies missed the measured ones by 13% in the median and were mostly too high, most of all in the magnets Fe and FeSn, at 1.7 and 2.6 times the measured."}, "notes": ["BoltzTraP2 interpolated the bands from 832 irreducible k-points. The sums over the Fermi surface are at 300 K, without spin–orbit coupling. The plasma frequency is Drude's, unscreened. All electrons are taken to have one mean free path λ, which isn't calculated. Correlations that make electrons heavier are left out."], "structure": {"cell": {"a": 9.944, "b": 11.412, "c": 5.817}, "sites": [["Y", "8j", 0.2293, 0.3694, 0], ["Ir", "4a", 0, 0, 0.25], ["Ir", "8j", 0.1146, 0.6394, 0], ["Si", "4b", 0.5, 0, 0.25], ["Si", "8g", 0, 0.2268, 0.25], ["Si", "8j", 0.1547, 0.106, 0]], "relaxed_in": "r²SCAN", "starting_structure": "a calculated one from the Materials Project"}, "values": {"plasma_frequency_eV": 2.46, "rms_fermi_velocity_1e5_m_per_s": 3.38, "resistivity_times_mean_free_path_1e-16_ohm_m2": 30.1, "lowest_plasma_frequency_eV": 2.21, "highest_plasma_frequency_eV": 2.85, "resistivity_times_mean_free_path_along_best_axis_1e-16_ohm_m2": 24.2, "resistivity_times_mean_free_path_along_worst_axis_1e-16_ohm_m2": 36.0}, "ground_state": {"method": "r²SCAN", "program": "dft", "energy_above_hull_meV_per_atom": 0, "magnetic_order": "none"}, "notes_on_the_results": {"notes": ["The plasma frequency is 2.85 eV along c, 2.28 along a and 2.21 along b, with a root mean square of 2.46.", "The resistivity times λ is 24.2 × 10⁻¹⁶ Ω m² along c, 32.6 along b and 36.0 along a, with a harmonic mean of 30.1."]}, "run_times": {"this_property": ["r²SCAN single point with band energies, 7 runs (20 atoms, 144 k-points): from 11 s (bands at 51 k-points) to 66 s (bands at 832 k-points) on 16 vCPUs (AMD EPYC), summing to 3.9 min.", "BoltzTraP2, band interpolation and Boltzmann transport, 4 runs (20 atoms, 6 bands): from 3 s (51 irreducible k-points) to 5 s (832 irreducible k-points) on 4 vCPUs (AMD EPYC), summing to 14 s.", "Together these used 63 vCPU-minutes."]}}